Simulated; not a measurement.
{"formula": "KTiO(AsO4)", "space_group": "Pna2_1", "property": "the electronic and static permittivities, Born charges and optical vibrations at Γ", "method": {"name": "the dielectric response, starting from the crystal as relaxed in HSE06+D3", "program": "our DFT code", "run_in": "HSE06+D3", "as_run": ["Our DFT code calculated the response to a field and the vibrations at Γ by perturbation theory in HSE06+D3, for the relaxed crystal. The force constants come from a coarser k-mesh than usual, and are corrected by the change that r²SCAN shows between the two."], "by_quantity": ["birefringence: HSE06+D3, of the electrons alone, at long wavelengths; in size", "refractive index: HSE06+D3, of the electrons alone, at long wavelengths"], "in_general": "Perturbation theory gives the electronic permittivity and, except in most magnets, the Born charges. Where it can't take the ground state's functional, another stands in. Harmonic vibrations give the ions' part. Against measurements, r²SCAN's electronic permittivity was typically 5% off (HSE06's 2%), at worst 31% high or 66% low, and the top frequency 3%. Across 120 crystals, r²SCAN's static permittivity was typically 4% off below 20, and 21% above. Our DFT code gives the electrons' response and force constants. A repeat uses VASP. Our own scripts take slopes where runs give only forces or Berry phases, impose symmetry and sum rules, find the modes, and apply Gonze and Lee's formulas."}, "notes": ["Our DFT code calculated the response to a field and the vibrations at Γ by perturbation theory in HSE06+D3, for the relaxed crystal. The force constants come from a coarser k-mesh than usual, and are corrected by the change that r²SCAN shows between the two."], "structure": {"cell": {"a": 13.009, "b": 6.52, "c": 10.663}, "sites": [["K", "4a", 0.1086, 0.196, 0], ["K", "4a", 0.1204, 0.7807, 0.2549], ["Ti", "4a", 0.1263, 0.5088, 0.5668], ["Ti", "4a", 0.2443, 0.7679, 0.8202], ["As", "4a", 0.0033, 0.3289, 0.3112], ["As", "4a", 0.1809, 0.0113, 0.5608], ["O", "4a", 0.0039, 0.5414, 0.6753], ["O", "4a", 0.0126, 0.5015, 0.4249], ["O", "4a", 0.097, 0.8305, 0.8344], ["O", "4a", 0.1083, 0.1799, 0.2954], ["O", "4a", 0.1037, 0.2103, 0.5903], ["O", "4a", 0.1076, 0.8097, 0.523], ["O", "4a", 0.2155, 0.5627, 0.6851], ["O", "4a", 0.2207, 0.4572, 0.435], ["O", "4a", 0.2357, 0.5438, 0.9411], ["O", "4a", 0.2424, 0.4712, 0.1849]], "relaxed_in": "HSE06+D3", "starting_structure": "a measured one from the Crystallography Open Database"}, "values": {"electronic_permittivity": 3.26, "static_permittivity": 18.3, "refractive_index": 1.805, "birefringence": 0.099, "lowest_optical_vibration_at_Γ_in_cm⁻¹": 36, "highest_vibration_at_Γ_without_the_longitudinal_shift_in_cm⁻¹": 978, "highest_vibration_at_Γ_with_the_longitudinal_shift_in_cm⁻¹": 980}, "notes_on_the_results": {"notes": ["Electronic permittivity ε∞, with the ions held: 3.12 along a, 3.17 along b and 3.48 along c, with a mean of 3.26. Well below the gap and above the vibrations, the mean gives a refractive index of 1.805, and the birefringence is 0.099.", "Born charges in e, as means over directions, with their range over an element's sites: K +1.23 to +1.25, Ti +5.51 to +5.81, As +3.81 to +3.84, O −2.75 to −1.94.", "Static permittivity, with the ions free and the cell held: 12.1 along a, 14.0 along b and 28.7 along c, with a mean of 18.3. Of the 15.0 that the ions add to the mean, 1.33 comes from the vibration at 222 cm⁻¹ (kinetic energy 75% O and 16% As). The lowest vibration that adds 0.1 or more is at 36 cm⁻¹ (51% O, 21% As and 19% Ti), and adds 0.82. The polar vibrations' mean frequency, weighted by what each adds and taken over inverse squares, is 109 cm⁻¹.", "Optical vibrations at Γ, without the longitudinal shift, run from 36 to 978 cm⁻¹, and number 189. The lowest one's kinetic energy is 51% O, 21% As and 19% Ti, and the highest one's 86% O and 11% As. With the field that a long polar wave brings, the highest frequency in any direction is 980 cm⁻¹."]}, "run_times": {"this_calculation": ["Our DFT code, HSE06+D3 DFPT Γ-point phonons with their ground state (64 atoms, 4 k-points): 61 min on 32 vCPUs (AMD EPYC).", "Our DFT code, r²SCAN DFPT Γ-point phonons with their ground state, 2 runs (64 atoms): 2.7 min (4 k-points) and 9.8 min (12 k-points) on 16 vCPUs (AMD EPYC).", "Our DFT code, HSE06 single point (64 atoms, 4 k-points): 1.7 min on 16 vCPUs (AMD EPYC).", "Our DFT code, HSE06 DFPT permittivity and Born charges with their ground state (64 atoms, 4 k-points): 12 min on 32 vCPUs (AMD EPYC).", "Together these used 43 vCPU-hours."]}}